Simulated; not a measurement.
{"formula": "Hg2CdS3", "space_group": "Cmc2_1", "property": "relaxed structure and formation energy", "method": {"name": "r²SCAN+rVV10", "program": "dft", "known_error": "On compounds with a large volume per atom in our tests, it missed measured formation enthalpies by 0.06 eV per atom and volumes by 1.7% on average. Its competing phases and elements may have used any of our builds. Put on one zero, their energies agreed within 0.13 meV per atom in nine of ten, but about one magnetic run in fifty ended in another state."}, "notes": ["A learned potential took the relaxation's first steps, and DFT finished it. No distortion of lower symmetry was looked for, except any that an order of spins or orbitals brings, so the crystal may be unstable against one.", "The values with spin–orbit coupling rest on a further run, with no atom moved. All the others leave it out.", "The hull is built from a list of measured and predicted phases of these elements, in the same method. Most of those were relaxed by a learned potential and then loosely by DFT, which in a few left the potential's cell as it was.", "A label such as S1 counts that element's sites, in the structure's order.", "The formation energy is relative to solid Hg, hcp Cd and orthorhombic S₈."], "caution": "Some of these results are doubtful; see the notes after them.", "values": {"formation_energy_eV_per_atom": -0.391, "energy_above_hull_meV_per_atom": 32, "cohesive_energy_eV_per_atom": 2.4, "band_gap_eV": 0.41, "gap_is_direct": true, "least_direct_gap_eV": 0.41, "density_g_per_cm3": 6.64, "volume_Å3_per_atom": 25.42, "magnetic_order": "none", "formation_energy_with_spin_orbit_eV_per_atom": -0.398, "band_gap_with_spin_orbit_eV": 0.37, "least_direct_gap_with_spin_orbit_eV": 0.37, "dimensions_of_bonding": 3, "is_polar": true, "nearest_neighbours_Å": {"Cd–S": 2.53, "Hg–S": 2.55}, "neighbours": {"Hg": "4 S (3 at 2.55 and 1 at 2.56 Å) [HgS₄ tetrahedron]", "Cd": "4 S at 2.53 Å [CdS₄ tetrahedron]", "S1": "2 Cd at 2.53 Å and 2 Hg at 2.55 Å", "S2": "1 Cd at 2.53 Å and 3 Hg (2 at 2.55 and 1 at 2.56 Å)"}, "lowest_mixture_of_other_formulas": [{"formula": "HgS", "space_group": "P3_221", "share_of_atoms": 0.667, "formation_energy_eV_per_atom": -0.242, "structure_is_from": "the Materials Project"}, {"formula": "CdS", "space_group": "P6_3mc", "share_of_atoms": 0.333, "formation_energy_eV_per_atom": -0.786, "structure_is_from": "the Materials Project"}], "energy_above_that_mixture_meV_per_atom": 32}, "structure": {"cell": {"a": 12.475, "b": 7.204, "c": 6.789}, "sites": [["Hg", "8b", 0.1667, 0.1674, 0], ["Cd", "4a", 0, 0.3338, 0.4987], ["S", "4a", 0, 0.3359, 0.1254], ["S", "8b", 0.1655, 0.1673, 0.6227]], "relaxed_in": "r²SCAN+rVV10", "before_relaxation": {"source": "a calculated one from the Alexandria database", "space_group": "Cmc2_1", "cell": {"a": 12.668, "b": 7.317, "c": 6.899}, "sites": [["Hg", "8b", 0.1665, 0.1668, 0], ["Cd", "4a", 0, 0.334, 0.4982], ["S", "4a", 0, 0.3361, 0.1253], ["S", "8b", 0.1653, 0.1679, 0.6225]]}}, "notes_on_the_results": {"notes": ["With a gap as narrow as this crystal's, r²SCAN+rVV10 can put the wrong valley lowest, as it does in Ge.", "Through its 4 S, Hg shares corners with 7 Hg (Hg–S–Hg 109°) and 5 Cd. Through its 4 S, Cd shares corners with 10 Hg and 2 Cd (Cd–S–Cd 110°).", "Another structure of this formula, one from Alexandria in space group Cc, is level with the crystal, and has nearly the same volume.", "No moments survive from a start with parallel spins.", "The band gap is direct, at Γ.", "Spin–orbit coupling changes the gap by at most a third, and on average narrows the direct gaps by under a third of the least one, so the bands are taken not to be inverted by it.", "In r²SCAN+rVV10, a gap as narrow as this crystal's is often half the real one, or less."]}, "run_times": {"relaxation_and_ground_state": ["The learned potential PET-MAD, first guess at the structure, which DFT may not use (12 atoms): 11 s on 4 vCPUs (Intel Xeon).", "r²SCAN+rVV10 single point, 4 runs (12 atoms): from 9 s (48 k-points) to 24 s (120 k-points) on 4 vCPUs (AMD EPYC), summing to 70 s.", "r²SCAN+rVV10 relaxation (12 atoms, 72 k-points, 5 steps): 13 s on 16 vCPUs (AMD EPYC).", "r²SCAN+rVV10 single point with band energies (12 atoms, 96 k-points, bands at 92 k-points): 12 s on 16 vCPUs (AMD EPYC).", "r²SCAN+rVV10 single point with band energies (12 atoms, 96 k-points, bands at 4 k-points): 18 s on 4 vCPUs (AMD EPYC).", "r²SCAN+rVV10+SOC single point with band energies, 2 runs (12 atoms, 48 k-points): 22 s (bands at 9 k-points) and 22 s (with a search for the band edges over many further k-points) on 16 vCPUs (AMD EPYC).", "Together these used 25 vCPU-minutes."]}}